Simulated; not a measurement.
{"formula": "C16H16ClNO2S", "space_group": "P-1", "property": "orbital make-up of the electronic states", "method": {"name": "r²SCAN+rVV10, with Löwdin's projections of the states", "program": "our DFT code", "known_error": "In our tests on 61 crystals, our DFT code and VASP agreed within 0.05 eV on a centre and 1 point on a share nine times in ten, but another choice of orbitals often changes a share by 10 to 60% of itself, and typically moves a centre by 0.1 eV, or by 0.3 for an early metal's d and 0.7 for a metal's p."}, "notes": ["Our DFT code projects the states on free atoms' orbitals, made orthogonal by Löwdin's method, and our own script averages over energy, so counts and shares are approximate.", "A shell's centre is the mean energy of the middle 80% of its filled states, over all its element's atoms, and its marks are the means around their 10% and 90% points. Its count includes its share of the bonds, so a formally empty shell has one too.", "Energies are from the valence-band top, and states are counted down to −12 eV. A shell may have gaps between its marks, so its centre is a mean and needn't be a level. Weight in a distant band can pull a mark far out, and the centre too.", "The shares of the highest filled and the lowest empty state are means over any states that are degenerate with them. Those within 0.3 eV can differ, since a flatter band nearby can outweigh that state.", "The rest of the states lies in shells that aren't named, such as most elements' outer s, or in no orbital, as between the atoms.", "The remaining notes are on the crystal's structure and ground state.", "In a crystal of molecules, the gap in r²SCAN+rVV10 was typically 35 to 45% narrower than by G₀W₀ in our tests."], "caution": "Some of these results are doubtful; see the notes after them.", "structure": {"cell": {"a": 7.258, "b": 10.052, "c": 10.692, "alpha": 88.64, "beta": 78.26, "gamma": 70.77}, "sites": [["C", "2i", 0.0707, 0.2185, 0.1241], ["C", "2i", 0.0662, 0.8662, 0.8431], ["C", "2i", 0.0726, 0.9371, 0.7287], ["C", "2i", 0.1877, 0.878, 0.9246], ["C", "2i", 0.1984, 0.6419, 0.2421], ["C", "2i", 0.203, 0.0121, 0.6941], ["C", "2i", 0.2063, 0.5968, 0.3649], ["C", "2i", 0.2872, 0.3823, 0.7857], ["C", "2i", 0.2835, 0.5444, 0.1389], ["C", "2i", 0.3008, 0.455, 0.3888], ["C", "2i", 0.3169, 0.955, 0.8925], ["C", "2i", 0.3257, 0.0199, 0.7765], ["C", "2i", 0.3762, 0.4036, 0.1607], ["C", "2i", 0.3858, 0.3587, 0.2837], ["C", "2i", 0.3891, 0.2684, 0.6826], ["C", "2i", 0.3936, 0.2889, 0.5567], ["H", "2i", -0.0287, 0.9354, 0.6674], ["H", "2i", 0.0612, 0.266, 0.0318], ["H", "2i", 0.0357, 0.3026, 0.197], ["H", "2i", 0.1261, 0.4248, 0.7904], ["H", "2i", 0.1276, 0.7528, 0.2288], ["H", "2i", 0.181, 0.8285, 1.0158], ["H", "2i", 0.2251, 0.1522, 0.121], ["H", "2i", 0.2105, 0.0629, 0.6036], ["H", "2i", 0.2355, 0.4985, 0.5803], ["H", "2i", 0.3112, 0.3428, 0.8788], ["H", "2i", 0.2785, 0.5785, 0.0424], ["H", "2i", 0.3474, 0.4695, 0.7695], ["H", "2i", 0.41, 0.9624, 0.9571], ["H", "2i", 0.4427, 0.3266, 0.0811], ["H", "2i", 0.4585, 0.2482, 0.2979], ["H", "2i", 0.47, 0.2026, 0.4862], ["O", "2i", 0.3584, 0.9825, 0.3878], ["O", "2i", 0.4049, 0.8892, 0.1653], ["N", "2i", 0.3055, 0.418, 0.5141], ["S", "2i", 0.4892, 0.9006, 0.2748], ["Cl", "2i", 0.1006, 0.7191, 0.4935]], "relaxed_in": "r²SCAN+rVV10", "starting_structure": "a measured one from the Crystallography Open Database"}, "values": {"filled_shells": {"C 2p": {"electrons_per_atom": 2.9, "centre_eV": -5.0, "lower_mark_eV": -9.3, "upper_mark_eV": -1.3}, "H 1s": {"electrons_per_atom": 0.7, "centre_eV": -5.81, "lower_mark_eV": -9.8, "upper_mark_eV": -3.4}, "O 2p": {"electrons_per_atom": 4.8, "centre_eV": -3.6, "lower_mark_eV": -7.1, "upper_mark_eV": -2.0}, "N 2p": {"electrons_per_atom": 3.5, "centre_eV": -6.36, "lower_mark_eV": -10.6, "upper_mark_eV": -0.7}, "S 3p": {"electrons_per_atom": 1.6, "centre_eV": -7.23, "lower_mark_eV": -10.2, "upper_mark_eV": -4.5}, "Cl 3p": {"electrons_per_atom": 5.0, "centre_eV": -3.84, "lower_mark_eV": -7.0, "upper_mark_eV": -2.0}}, "shares_within_0.3_eV_of_the_valence_band_top_percent": {"C 2p": 66, "N 2p": 23, "H 1s": 3, "Cl 3p": 3, "O 2p": 2, "the rest": 2}, "shares_within_0.3_eV_of_the_conduction_band_bottom_percent": {"C 2p": 82, "S 3p": 3, "H 1s": 3, "O 2p": 2, "N 2p": 1, "the rest": 9}, "shares_of_the_highest_filled_state_percent": {"C 2p": 66, "N 2p": 24, "H 1s": 3, "O 2p": 3, "Cl 3p": 2, "the rest": 2}, "shares_of_the_lowest_empty_state_percent": {"C 2p": 82, "S 3p": 3, "H 1s": 3, "O 2p": 2, "N 2p": 1, "the rest": 9}}, "ground_state": {"method": "r²SCAN+rVV10", "program": "our DFT code", "energy_above_hull_meV_per_atom": 225, "magnetic_order": "none"}, "notes_on_the_results": {"notes": ["What a shell has below the lowest energy that is counted, as in the 2s bands of N, O and F, is left out, so its count can be short. That limit may run through a band here, so the marks and centres of N 2p and S 3p may depend on it.", "The remaining notes are on the crystal's structure and ground state.", "Its volume ends 10% smaller than in the measured structure from which it began. The calculation leaves out thermal and zero-point expansion."]}, "run_times": {"this_property": ["Our DFT code, r²SCAN+rVV10 single point with density of states (74 atoms, 36 k-points, 324-point k-mesh for the density of states): 6.6 min on 16 vCPUs (Intel Xeon)."]}}